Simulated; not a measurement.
{"formula": "C8H17N3O4", "space_group": "P2_1", "property": "orbital make-up of the electronic states", "method": {"name": "r²SCAN+rVV10, with Löwdin's projections of the states", "program": "our DFT code", "known_error": "In our tests on 61 crystals, our DFT code and VASP agreed within 0.05 eV on a centre and 1 point on a share nine times in ten, but another choice of orbitals often changes a share by 10 to 60% of itself, and typically moves a centre by 0.1 eV, or by 0.3 for an early metal's d and 0.7 for a metal's p."}, "notes": ["Our DFT code projects the states on free atoms' orbitals, made orthogonal by Löwdin's method, and our own script averages over energy, so counts and shares are approximate.", "A shell's centre is the mean energy of the middle 80% of its filled states, over all its element's atoms, and its marks are the means around their 10% and 90% points. Its count includes its share of the bonds, so a formally empty shell has one too.", "What a shell has below the lowest energy that is counted, as in the 2s bands of N, O and F, is left out, so its count can be short.", "Energies are from the valence-band top, and states are counted down to −12 eV. A shell may have gaps between its marks, so its centre is a mean and needn't be a level. Weight in a distant band can pull a mark far out, and the centre too.", "The shares of the highest filled and the lowest empty state are means over any states that are degenerate with them. Those within 0.3 eV can differ, since a flatter band nearby can outweigh that state.", "The rest of the states lies in shells that aren't named, such as most elements' outer s, or in no orbital, as between the atoms.", "The remaining notes are on the crystal's structure and ground state.", "In a crystal of molecules, the gap in r²SCAN+rVV10 was typically 35 to 45% narrower than by G₀W₀ in our tests."], "structure": {"cell": {"a": 6.759, "b": 4.952, "c": 15.905, "beta": 93.84}, "sites": [["C", "2a", 0.0068, 0, 0.2514], ["C", "2a", 0.1044, 0.755, 0.4217], ["C", "2a", 0.2281, 0.7712, 0.9387], ["C", "2a", 0.2462, 0.9092, 0.3688], ["C", "2a", 0.2497, 0.653, 0.8513], ["C", "2a", 0.3758, 0.7275, 0.3184], ["C", "2a", 0.3739, 0.0965, 0.4252], ["C", "2a", 0.4258, 0.7821, 0.8115], ["H", "2a", -0.0014, 0.8949, 0.447], ["H", "2a", 0.0247, 0.5974, 0.3859], ["H", "2a", 0.0384, 0.8945, 0.7812], ["H", "2a", 0.0722, 0.6775, 0.0961], ["H", "2a", 0.1897, 0.6635, 0.4751], ["H", "2a", 0.2496, 0.3888, 0.9888], ["H", "2a", 0.2712, 0.4347, 0.8557], ["H", "2a", 0.281, 0.2395, 0.4566], ["H", "2a", 0.2935, 0.5585, 0.2899], ["H", "2a", 0.2862, 0.842, 0.0971], ["H", "2a", 0.3184, 0.366, 0.1311], ["H", "2a", 0.4092, 1.0021, 0.8135], ["H", "2a", 0.4394, 0.8448, 0.2688], ["H", "2a", 0.4188, 0.7215, 0.7449], ["H", "2a", 0.458, 0.9776, 0.4729], ["H", "2a", 0.4775, 0.2085, 0.3887], ["H", "2a", 0.4978, 0.6488, 0.3598], ["O", "2a", 0.0356, 0.2606, 0.7577], ["O", "2a", 0.1347, 0.0982, 0.3121], ["O", "2a", 0.2076, 0.0165, 0.9499], ["O", "2a", 0.3947, 0.1991, 0.1465], ["N", "2a", 0.0703, 0.7005, 0.7982], ["N", "2a", 0.2193, 0.6587, 0.0859], ["N", "2a", 0.2353, 0.5894, 1.0008]], "relaxed_in": "r²SCAN+rVV10", "starting_structure": "a measured one from the Crystallography Open Database"}, "values": {"filled_shells": {"C 2p": {"electrons_per_atom": 2.6, "centre_eV": -4.95, "lower_mark_eV": -8.3, "upper_mark_eV": -2.5}, "H 1s": {"electrons_per_atom": 0.6, "centre_eV": -5.2, "lower_mark_eV": -9.2, "upper_mark_eV": -2.5}, "O 2p": {"electrons_per_atom": 4.7, "centre_eV": -3.41, "lower_mark_eV": -7.8, "upper_mark_eV": -0.7}, "N 2p": {"electrons_per_atom": 3.8, "centre_eV": -5.1, "lower_mark_eV": -9.7, "upper_mark_eV": -0.5}}, "shares_within_0.3_eV_of_the_valence_band_top_percent": {"O 2p": 43, "N 2p": 36, "C 2p": 15, "H 1s": 3, "the rest": 4}, "shares_within_0.3_eV_of_the_conduction_band_bottom_percent": {"C 2p": 48, "O 2p": 17, "N 2p": 17, "H 1s": 7, "the rest": 12}, "shares_of_the_highest_filled_state_percent": {"O 2p": 41, "N 2p": 38, "C 2p": 16, "H 1s": 3, "the rest": 3}, "shares_of_the_lowest_empty_state_percent": {"C 2p": 49, "O 2p": 18, "N 2p": 16, "H 1s": 6, "the rest": 10}}, "ground_state": {"method": "r²SCAN+rVV10", "program": "our DFT code", "energy_above_hull_meV_per_atom": 160, "magnetic_order": "none"}, "notes_on_the_results": {"notes": ["The remaining notes are on the crystal's structure and ground state.", "Its volume ends 5% smaller than in the measured structure from which it began. The calculation leaves out thermal and zero-point expansion."]}, "run_times": {"this_property": ["Our DFT code, r²SCAN+rVV10 single point with density of states (64 atoms, 60 k-points, 396-point k-mesh for the density of states): 2.6 min on 16 vCPUs (AMD EPYC)."]}}